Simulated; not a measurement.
{"title": "The residual resistivity of W (bcc) with Re on sites of W, 25.0 for each 100 of all its sites", "composition, at.%": {"W": 75.0, "Re": 25.0}, "the perfect crystal": "W (bcc), Im-3m (229)", "series": ["The residual resistivity of W (bcc) with Re on sites of W", "The residual resistivity of W (bcc) with defects, about 25 for each 100 of all the crystal's sites", "The residual resistivity of metals with Re on sites of the host, about 25 for each 100 of all the crystal's sites"], "method": "The Kubo–Greenwood formula, summed by our own script on the levels and velocities of plane-wave PAW DFT in VASP 6.6.1, in r²SCAN, PBEsol and LDA, all on structures that PBEsol relaxed at 400 eV on 2×2×2 k-points. Each method has one self-consistent run on each cell, on 8 other inequivalent k-points, at 400 eV, with a Gaussian smearing of 0.1 eV and the PBE PAW datasets W and Re. The runs have no spin, and no moments were tried. A periodic cell conducts perfectly by itself, so each one's conductivity, as a mean over directions, was summed with an added scattering rate η of 0.1 to 0.5 eV (a Lorentzian's half width), and fitted to 1/(ρ + aη) + cη. The result is the cells' mean ρ, and the extrapolation is our own. The atoms are at rest, so it leaves out phonons, as well as grain boundaries, surfaces, spin–orbit coupling and localisation beyond the cell.", "structures found by": "Three supercells of different shapes each had 200 W sites. In each, 50 random W atoms were replaced by Re. Each cell was shaken and relaxed on the learned potential PET-MAD, and PBEsol then relaxed its atoms and its cell. The disorder is frozen in, and wasn't annealed. We didn't calculate whether the crystal would hold so much, or would hold it in this form, so a real film may instead have other defects, clusters or a second phase.", "our tests": "We compared about 680 of our results with about 3 defects for each 100 sites, in PBEsol, with the dilute limit by another method and program, which they needn't match exactly. In hosts with ample carriers, about 530 defects with no spin gave a median of 0.99 times that limit, with four fifths between 0.78 and 1.22 times, and all between 0.3 and 2.5. Another 70 weak scatterers, whose limit is under 5 µΩ·cm, gave 0.8 to 2.3 times, and 34 that were run with spin 0.2 to 1.9. In semimetals and other hosts with few carriers, 46 gave 0.1 to 3.3 times. That leaves out the cases that we call unresolved and ten whose guests lay in another place, and no larger amount was compared. The functionals share these errors, so their spread is no bound on them.", "lab check": "This method narrowly passed its lab check on crystals. r²SCAN (or PBEsol, for three with moments) was off by a factor of 1.32 on average, where our limit for passing is 1.35, against the measured residual resistivities of 21 crystals with 2 to 26% of vacancies or solutes. It gave 0.6 to 1.3 times the measured value, but 3.5 times for one nitride whose perfect crystal is unstable. It put in the right order all ten pairs that differ only in amount, and whose measured values differ by over 20%. None had interstitials or exchanged atoms, and none was of NiAl, TiN, Ru, Mo, Rh or Ir.", "doubts": ["Spin–orbit coupling, which these values lack, raised the resistivity of a lone defect of their sort by 20% in our other runs."], "results": {"r²SCAN": {"the residual resistivity, in µΩ·cm": 13.6, "the same from each cell alone, µΩ·cm": [12.9, 13.4, 14.4], "the same from η of 0.2 to 0.6 eV, µΩ·cm": 14.5, "the same for the perfect crystal, which should give zero, µΩ·cm": 0.1, "states at the Fermi level, per eV and atom": 0.63, "the perfect crystal's states there": 0.4}, "PBEsol": {"the residual resistivity, in µΩ·cm": 12.7, "the same from each cell alone, µΩ·cm": [12.9, 11.3, 13.8], "the same from η of 0.2 to 0.6 eV, µΩ·cm": 13.5, "the same for the perfect crystal, which should give zero, µΩ·cm": 0.1, "states at the Fermi level, per eV and atom": 0.69, "the perfect crystal's states there": 0.44}, "LDA": {"the residual resistivity, in µΩ·cm": 11.5, "the same from each cell alone, µΩ·cm": [12.1, 10.0, 12.4], "the same from η of 0.2 to 0.6 eV, µΩ·cm": 12.3, "the same for the perfect crystal, which should give zero, µΩ·cm": 0.1, "states at the Fermi level, per eV and atom": 0.71, "the perfect crystal's states there": 0.45}}, "the methods' range, as % of their mean": 17, "the resistivity over the number of defects for each 100 of all the sites, µΩ·cm": {"r²SCAN": 0.54, "PBEsol": 0.51, "LDA": 0.46}, "each element's rough share of the states at the Fermi level within the atoms' spheres, in r²SCAN, %": {"W": 68, "Re": 32}, "the relaxed cells, in PBEsol": {"density, g/cm³": 20.0, "the perfect crystal's density, g/cm³": 19.7, "swelling over the perfect crystal with as many sites, % by volume (unsure by 0.5 points or more)": -1.4, "the largest principal strain of any cell against the perfect crystal, at equal volumes, % (unsure by up to 2 points)": 0.1, "rms move of the atoms from their sites, Å": 0.02, "shortest and typical distance from an atom of the first element to the nearest of the second, Å": {"Re–Re": [2.66, 2.74], "Re–W": [2.61, 2.69], "W–W": [2.65, 2.69]}}, "the first cell": {"vectors, Å": [[-3.136, -6.265, -12.518], [3.132, -12.516, 6.253], [-14.067, -1.562, 4.681]], "atoms, Å": [["W", -9.39, -18.76, -3.13], ["W", -7.82, -17.22, -4.71], ["W", -6.27, -15.65, -6.28], ["W", -6.26, -18.77, -3.14], ["W", -4.7, -17.21, -4.71], ["W", -3.13, -15.65, -6.26], ["W", -1.56, -14.09, -7.83], ["W", -1.57, -17.22, -4.7], ["W", -14.06, -14.09, -4.71], ["W", -12.51, -12.53, -6.27], ["W", -14.07, -17.21, -1.58], ["W", -12.49, -15.65, -3.16], ["W", -9.38, -12.52, -6.26], ["W", -7.83, -10.96, -7.83], ["W", -6.25, -9.39, -9.39], ["W", -12.51, -18.79, -0.02], ["W", -10.95, -17.21, -1.57], ["W", -6.26, -12.5, -6.26], ["W", -4.69, -10.96, -7.81], ["W", -7.82, -17.21, -1.57], ["W", -6.28, -15.66, -3.14], ["W", -3.13, -12.51, -6.25], ["W", -1.56, -10.94, -7.82], ["W", -4.7, -17.19, -1.58], ["W", -3.13, -15.64, -3.11], ["W", -1.58, -14.09, -4.7], ["W", 0.0, -15.65, -3.13], ["W", -14.07, -7.83, -7.84], ["W", -14.09, -10.97, -4.7], ["W", -12.52, -9.39, -6.26], ["W", -12.5, -12.51, -3.14], ["W", -10.95, -10.96, -4.71], ["W", -9.38, -9.4, -6.26], ["W", -7.83, -7.82, -7.84], ["W", -6.26, -6.25, -9.38], ["W", -12.5, -15.65, -0.03], ["W", -10.93, -14.08, -1.6], ["W", -7.82, -10.97, -4.7], ["W", -4.67, -7.82, -7.82], ["W", -3.13, -6.27, -9.38], ["W", -10.95, -17.2, 1.55], ["W", -6.26, -12.5, -3.15], ["W", -4.69, -10.95, -4.68], ["W", -3.14, -9.37, -6.26], ["W", -7.8, -17.22, 1.57], ["W", -6.23, -15.65, 0.0], ["W", -1.57, -10.95, -4.69], ["W", -1.58, -14.07, -1.58], ["W", -0.01, -12.51, -3.14], ["W", -14.08, -7.82, -4.72], ["W", -12.51, -6.25, -6.26], ["W", -14.07, -10.96, -1.57], ["W", -10.94, -7.83, -4.7], ["W", -9.37, -6.26, -6.26], ["W", -12.5, -12.51, -0.02], ["W", -10.94, -10.93, -1.57], ["W", -9.39, -9.4, -3.14], ["W", -7.81, -7.83, -4.71], ["W", -4.69, -4.69, -7.81], ["W", -12.5, -15.65, 3.1], ["W", -10.95, -14.07, 1.54], ["W", -9.37, -12.53, -0.01], ["W", -7.8, -10.96, -1.57], ["W", -6.26, -9.38, -3.15], ["W", -7.81, -14.08, 1.54], ["W", -6.23, -12.52, 0.0], ["W", -3.11, -9.4, -3.12], ["W", -1.58, -7.82, -4.72], ["W", -6.25, -15.64, 3.12], ["W", -4.7, -14.07, 1.55], ["W", -1.55, -14.11, 1.57], ["W", -0.01, -12.54, -0.01], ["W", 1.58, -14.08, 1.56], ["W", -15.62, -6.28, -3.15], ["W", -14.07, -7.82, -1.57], ["W", -12.51, -9.36, -0.02], ["W", -9.38, -6.27, -3.14], ["W", -7.8, -4.69, -4.69], ["W", -12.53, -12.51, 3.12], ["W", -10.95, -10.93, 1.55], ["W", -9.37, -9.4, 0.0], ["W", -7.83, -7.82, -1.57], ["W", -6.25, -6.25, -3.15], ["W", -10.95, -14.09, 4.69], ["W", -9.39, -12.52, 3.13], ["W", -7.81, -10.96, 1.55], ["W", -6.24, -9.39, -0.01], ["W", -4.69, -7.84, -1.59], ["W", -1.58, -4.69, -4.7], ["W", -7.8, -14.11, 4.67], ["W", -6.25, -12.52, 3.12], ["W", -1.55, -7.84, -1.57], ["W", -3.12, -12.53, 3.09], ["W", -1.56, -10.96, 1.55], ["W", -0.01, -9.39, -0.01], ["W", -1.57, -14.08, 4.7], ["W", 0.01, -12.53, 3.12], ["W", -14.08, -4.69, -1.58], ["W", -14.06, -7.83, 1.55], ["W", -9.39, -6.25, 0.0], ["W", -7.83, -4.69, -1.58], ["W", -10.95, -10.96, 4.68], ["W", -7.83, -7.82, 1.56], ["W", -6.26, -6.26, -0.02], ["W", -4.7, -4.71, -1.59], ["W", -3.13, -3.14, -3.14], ["W", -7.8, -10.97, 4.68], ["W", -6.26, -9.39, 3.13], ["W", -4.7, -7.83, 1.56], ["W", -3.13, -6.27, -0.01], ["W", -1.56, -4.7, -1.57], ["W", -7.81, -14.08, 7.81], ["W", -6.27, -12.52, 6.26], ["W", -4.68, -10.97, 4.67], ["W", -3.13, -9.39, 3.11], ["W", -1.55, -7.82, 1.56], ["W", 0.0, -6.26, 0.0], ["W", -3.13, -12.51, 6.24], ["W", 0.0, -9.39, 3.12], ["W", 0.01, -12.51, 6.25], ["W", 1.56, -10.95, 4.67], ["W", -14.08, -4.69, 1.56], ["W", -12.51, -6.26, 3.1], ["W", -10.95, -4.71, 1.54], ["W", -12.49, -9.39, 6.23], ["W", -10.94, -7.82, 4.67], ["W", -9.38, -6.27, 3.12], ["W", -7.82, -4.68, 1.56], ["W", -6.28, -3.13, -0.03], ["W", -10.94, -10.97, 7.81], ["W", -7.82, -7.82, 4.71], ["W", -6.25, -6.26, 3.12], ["W", -4.69, -4.69, 1.55], ["W", -3.14, -3.14, -0.01], ["W", -1.58, -1.57, -1.55], ["W", -7.81, -10.94, 7.81], ["W", -6.27, -9.39, 6.26], ["W", -4.7, -7.83, 4.7], ["W", -3.12, -6.26, 3.12], ["W", -1.57, -4.68, 1.56], ["W", 0.0, -3.12, 0.01], ["W", -1.56, -7.82, 4.71], ["W", 0.01, -6.26, 3.13], ["W", -12.5, -3.13, 3.11], ["W", -12.5, -6.25, 6.24], ["W", -10.94, -4.7, 4.68], ["W", -9.38, -3.13, 3.11], ["W", -7.82, -4.68, 4.69], ["W", -6.25, -3.13, 3.12], ["W", -10.93, -14.07, 10.92], ["Re", -10.93, -14.07, -4.71], ["Re", -4.71, -7.82, -10.95], ["Re", -9.39, -15.66, -3.1], ["Re", -7.81, -14.09, -4.69], ["Re", -3.15, -9.42, -9.38], ["Re", -4.73, -14.09, -4.69], ["Re", -15.65, -9.39, -6.27], ["Re", -10.95, -7.82, -7.84], ["Re", -14.06, -14.09, -1.57], ["Re", -9.39, -12.51, -3.13], ["Re", -6.26, -9.38, -6.28], ["Re", -9.38, -15.66, 0.0], ["Re", -7.77, -14.07, -1.59], ["Re", -15.6, -9.39, -3.16], ["Re", -4.75, -14.07, -1.61], ["Re", -3.1, -12.52, -3.14], ["Re", -3.11, -15.65, 0.01], ["Re", -0.01, -15.65, -0.02], ["Re", -12.53, -9.38, -3.15], ["Re", -6.26, -6.25, -6.29], ["Re", -4.69, -7.82, -4.68], ["Re", -3.14, -6.23, -6.27], ["Re", -9.38, -15.65, 3.11], ["Re", -4.69, -10.97, -1.56], ["Re", -3.1, -12.57, -0.01], ["Re", -1.56, -10.95, -1.55], ["Re", -14.07, -10.95, 1.52], ["Re", -12.54, -6.26, -3.15], ["Re", -10.92, -7.8, -1.56], ["Re", -4.68, -4.76, -4.67], ["Re", -3.08, -6.28, -3.11], ["Re", -9.36, -15.64, 6.22], ["Re", -4.7, -10.96, 1.55], ["Re", -3.12, -9.38, 0.0], ["Re", -4.69, -14.06, 4.69], ["Re", 1.56, -10.94, 1.54], ["Re", -12.56, -6.21, -0.02], ["Re", -10.9, -4.76, -1.6], ["Re", -12.5, -9.39, 3.13], ["Re", -10.94, -7.81, 1.52], ["Re", -6.27, -3.12, -3.16], ["Re", -9.38, -9.41, 3.14], ["Re", -10.96, -14.1, 7.83], ["Re", -9.38, -12.53, 6.24], ["Re", -1.56, -10.95, 4.68], ["Re", -9.41, -3.13, 0.0], ["Re", -9.39, -9.43, 6.22], ["Re", -9.36, -12.5, 9.37], ["Re", -7.8, -1.55, 1.57], ["Re", -4.69, -1.55, 1.56]]}, "run_times": ["relaxations with the learned potential PET-MAD, and not DFT, 4 runs (200 atoms): 17 to 24 s each on 4 vCPUs (AMD EPYC).", "PBEsol relaxation, in VASP, 4 runs (200 atoms): 775 to 5,947 s each on 32 vCPUs (AMD EPYC, Intel Xeon).", "r²SCAN single point with optical matrix elements, in VASP, 6 runs (200 atoms): 2,029 to 6,611 s each on 32 vCPUs (AMD EPYC, Intel Xeon).", "PBEsol single point with optical matrix elements, in VASP, 6 runs (200 atoms): 1,462 to 3,955 s each on 32 vCPUs (AMD EPYC, Intel Xeon).", "LDA single point with optical matrix elements, in VASP, 6 runs (200 atoms): 1,051 to 4,113 s each on 32 vCPUs (AMD EPYC, Intel Xeon)."]}